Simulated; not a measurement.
{"formula": "Pa6NpN12", "space_group": "R-3", "property": "magnetic ground state among collinear orders", "method": {"name": "r²SCAN", "program": "dft", "known_error": "On compounds of Ce, Yb and the actinides in our tests, it told rightly whether a magnet has a net moment or is an antiferromagnet in 29 of 41, and gave moments to 30 of 43 that have no magnetic order."}, "notes": ["The moments are spins alone, and a site's is that within a sphere whose radius is about 0.4 of its atom's shortest bond.", "A label such as N2 counts that element's sites, in the structure's order.", "The values with spin–orbit coupling rest on a further run, with no atom moved and the spins started along c. All the others leave it out. A small change in an actinide's spin doesn't show that the coupling matters little.", "Few compounds of Pa have been made, so a missing competing phase is likelier than usual.", "A partly filled 5f shell has several states in r²SCAN, and a calculation can end in one that is up to 0.1 eV per atom above the lowest, with another gap and another ranking of the magnetic orders.", "The moments on neptunium are the spins alone, without the orbital moment, which opposes the spin and is usually as large or larger. The real moments on neptunium, and their order, may be quite different, or they may vanish.", "r²SCAN puts the filled 5f levels of neptunium too high and the empty ones too low, so the real gap may be much wider than r²SCAN's.", "With spin–orbit coupling a gap in r²SCAN is usually too narrow, so it needn't be nearer the real one than the gap without."], "caution": "Some of these results are doubtful; see the notes after them.", "values": {"magnetic_order": "antiferromagnetic", "kind_of_order_is_decided_in_this_method": true, "net_moment_μB_per_formula_unit": 0.0, "site_moments_μB": {"Np": [1.11, -1.11], "N2": [0.04, -0.04]}, "with_spin_orbit": {"sizes_of_spin_moments_μB": {"Np": 0.97}}, "without_it_on_the_same_k_points": {"sizes_of_spin_moments_μB": {"Np": 1.11}}, "list_of_orders": [{"order": "the ground state's order (spins opposed in all of the Np–Np pairs at 6.60 Å)", "energy_meV_per_magnetic_atom": -0.8}, {"order": "spins opposed in 2/3 of the Np–Np pairs at 6.60 Å", "energy_meV_per_magnetic_atom": -0.4}, {"order": "spins opposed in 1/3 of the Np–Np pairs at 6.60 Å", "energy_meV_per_magnetic_atom": -0.2}, {"order": "parallel spins", "energy_meV_per_magnetic_atom": 0}]}, "structure": {"cell": {"a": 10.048, "c": 9.432}, "sites": [["Pa", "18f", 0.0477, 0.2558, 0.6558], ["Np", "3a", 0, 0, 0], ["N", "18f", 0.0329, 0.2252, 0.4005], ["N", "18f", 0.0401, 0.2075, 0.895]], "relaxed_in": "r²SCAN", "starting_structure": "a calculated one from the Alexandria database"}, "ground_state": {"method": "r²SCAN", "program": "dft", "energy_above_hull_meV_per_atom": 0}, "notes_on_the_results": {"notes": ["By their coarse meshes of k-points, the list's energies can be several meV off.", "The lowest orders that were compared lie within 1 meV per magnetic atom of each other, so in this method the crystal would order only below about 10 K, if at all, unless other pairs of spins couple more strongly.", "Spins are opposed in all of the Np–Np pairs at 6.60 Å and in none at 8.56 Å. The spins form alternating (001) layers, 3.1 Å apart. With its spins parallel, the net moment is 1.00 μB per formula unit, which counts the spin outside the spheres too.", "This is the lowest state found from five collinear starts. The list's distances and energies, per Np, are from rougher runs with fewer k-points, on the structure relaxed from parallel spins. With the full k-points, and relaxed only where that promised a gain, this state lies 0.7 meV per Np below parallel spins. Relaxing this order promised next to no gain, so its structure is the one to which the parallel start relaxed. The list leaves out the state without moments, which lies at +591.", "The ground state's band edges weren't searched for again with spin–orbit coupling, so its gap with that may be too wide."]}}